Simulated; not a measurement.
{"formula": "CaAgUSe4", "space_group": "Imma", "property": "electric field gradients and quadrupole couplings", "method": {"name": "r²SCAN+rVV10", "program": "dft", "known_error": "In our tests on 74 crystals, none a known magnet or with a U, 83 quadrupole couplings lay typically 10% from the measured ones, but small ones can be far off, and in four salts with nearly degenerate d orbitals Fe's Mössbauer splittings were mostly 1.6 to 3 times too large."}, "notes": ["The gradients are for atoms at rest. Vzz is the tensor's principal value of largest size. A coupling is the size of eQVzz/h, for the isotope's tabulated quadrupole moment Q (Stone, IAEA, INDC(NDS)-0833, 2021). A site's number counts its element's sites in the structure's order.", "Spin–orbit coupling is left out, which can move the gradients at and beside U. In our tests it moved some heavy elements' by next to nothing, and Bi's in Bi₂Se₃ by over half.", "The gradients are those of the magnetic state, whose order, uneven filling of the orbitals or slight distortion can give a site a gradient or an asymmetry that the structure's symmetry forbids. Where it makes a site's atoms differ, the largest is given. An NQR line leaves out the hyperfine field of that order, which would split it.", "The remaining notes are on the crystal's structure and ground state.", "A partly filled 5f shell has several states in r²SCAN, and a calculation can end in one that is up to 0.1 eV per atom above the lowest, with another gap and another ranking of the magnetic orders.", "The ground state's moments on uranium are the spins alone, without the orbital moments that spin–orbit coupling brings. The real moments on uranium, and their order, may be quite different, or they may vanish.", "r²SCAN puts the filled 5f levels of uranium too high and the empty ones too low, so the real gap may be much wider than r²SCAN's.", "With spin–orbit coupling a gap in r²SCAN+rVV10 is usually too narrow, so it needn't be nearer the real one than the gap without.", "r²SCAN+rVV10 can choose the wrong magnetic order, or give one to a crystal that really has none."], "caution": "Some of these results are doubtful; see the notes after them.", "structure": {"cell": {"a": 8.116, "b": 8.406, "c": 11.619}, "sites": [["Ag", "4e", 0, 0.25, 0.6373], ["Ca", "4c", 0.25, 0.25, 0.25], ["U", "4a", 0, 0, 0], ["Se", "8h", 0, 0.0046, 0.2314], ["Se", "8i", 0.2294, 0.25, 0.9968]], "relaxed_in": "r²SCAN+rVV10", "starting_structure": "a calculated one from the Alexandria database"}, "values": {"sites": {"Ag": {"Vzz_1e21_V_per_m2": -1.27, "asymmetry": 0.93}, "Ca": {"Vzz_1e21_V_per_m2": 1.02, "asymmetry": 0.18, "Vzz_axis": "at 72° to its shortest bond (to Se)", "isotope": "43Ca", "quadrupole_coupling_size_MHz": 1.01, "highest_NQR_line_MHz": 0.215}, "U": {"Vzz_1e21_V_per_m2": null}, "Se1": {"Vzz_1e21_V_per_m2": 6.77, "asymmetry": 0.36}, "Se2": {"Vzz_1e21_V_per_m2": 6.88, "asymmetry": 0.71}}}, "ground_state": {"method": "r²SCAN+rVV10", "program": "dft", "energy_above_hull_meV_per_atom": 72, "magnetic_order": "antiferromagnetic"}, "notes_on_the_results": {"notes": ["In 10²¹ V/m², Vzz comes out as +18.4 (asymmetry 0.87) at U. That isn't given as a value, since the f shell may be partly filled, and this calculation can't be relied on for which of its orbitals are filled.", "Where the asymmetry is near 1, Vzz's sign and axis say little.", "The remaining notes are on the crystal's structure and ground state.", "The ground state's band edges weren't searched for again with spin–orbit coupling, so its gap with that may be too wide."]}, "run_times": {"this_property": ["r²SCAN+rVV10 single point with electric field gradients (28 atoms, 64 k-points, spin-polarised): 53 s on 16 vCPUs (AMD EPYC)."]}}